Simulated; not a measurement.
{"formula": "Tl2TcF6", "space_group": "P-3m1", "property": "lattice thermal conductivity", "of": {"temperature_K": 300}, "method": {"name": "the phonons' Boltzmann equation with three-phonon, four-phonon and isotope scattering but none by spins, and wave-like tunnelling between branches, on forces from r²SCAN", "program": "The DFT code, phono3py 4.13 and FourPhonon 1.3, with our own scripts for the force constants", "known_error": "In our tests near 300 K, some in PBEsol, crystals that were too anharmonic for this method or had imaginary modes came out at 0.3 to 4 times the measured value."}, "notes": ["The crystal is taken as perfectly ordered, and any mixing of its elements on one kind of site, as in a solid solution, would usually lower the conductivity, and greatly if their masses differ widely.", "Tc is taken as one isotope, and the defects that radioactive decay leaves in a real crystal, which lower its conductivity, are left out.", "Wavevectors q are in the reciprocal axes of the conventional cell.", "The vibrations are calculated without spin–orbit coupling, which can shift them with such heavy atoms.", "The remaining notes are on the crystal's structure and ground state.", "r²SCAN can choose the wrong magnetic order, or give one to a crystal that really has none."], "caution": "Some of these results are doubtful; see the notes after them.", "structure": {"cell": {"a": 5.991, "c": 4.772}, "sites": [["Tl", "2d", "1/3", "2/3", 0.3037], ["Tc", "1a", 0, 0, 0], ["F", "6i", 0.1565, 0.8435, 0.7754]], "relaxed_in": "r²SCAN", "starting_structure": "a calculated one from the Open Quantum Materials Database"}, "values": {"conductivity_W_per_m_K": null}, "ground_state": {"method": "r²SCAN", "program": "dft", "energy_above_hull_meV_per_atom": 0, "magnetic_order": "antiferromagnetic"}, "notes_on_the_results": {"notes": ["The conductivity isn't settled, since at 300 K the calculated widths of its phonons are on average 20.2% of their frequencies, counting none as over 100%, and we trust this perturbation theory only up to 8%. Without four-phonon scattering, whose calculated rates are unsure once they are so high, the mean width would be 5.5%. The fitted force constants give no imaginary phonon.", "The solution itself came to 0.47 W/(m K), as a mean over directions. That and the figures below may be far off, and count as no values. In our tests, crystals that were too anharmonic mostly came out at 0.4 to 0.9 times their measured conductivities, but CuI at 4 times. The force constants were fitted to the forces in 52 randomly displaced supercells, with Born charges found by perturbation theory with PBEsol+U, on the crystal as relaxed in that, with a U of 3.5 eV on Tc.", "By direction, the solution came to 0.47 W/(m K) in the plane of a and b, and 0.49 along c.", "The forces are those of the antiferromagnetic state that was calculated, at 0 K. Its spins then have less symmetry than the crystal, so the fit averages the force constants over their domains, and misses the harmonic forces by 2.6%. Heat that the spins carry is left out, and so is their scattering of phonons. That scattering would lower the lattice's part, above all where the spins are disordered. In our test at 300 K, MnF₂, MnO and MnTe, and NiO and Fe₂O₃ with a U, came out at 0.7 to 1.4 times their measured conductivities, but Cr₂O₃ at 3.4 times.", "The heat capacity is 2.21 MJ/(m³ K). In displacements as large as classical thermal motion's, the cubic forces are 18% of the harmonic ones. The strongest bonds set that figure, which says little of a loosely held atom. Over all the modes, most of which carry little heat, the phonons' widths are on average 20.2% of their frequencies, and would be 5.5% without four-phonon scattering. Four-phonon collisions make 43% of the scattering of those that carry the heat.", "Half of the heat is carried by phonons below 39 cm⁻¹, and nine tenths below 269, in a spectrum that reaches 597 and whose widest gap runs from 276 to 497. Half is carried by free paths of over 0.96 nm, in modes that hold 3.0% of the heat capacity. Half is carried by phonons that are faster than 1.1 km/s, and half by those that live longer than 1.0 ps. These medians follow whichever modes still carry the heat, so more scattering can raise them.", "By frequency, in steps of 100 cm⁻¹ from zero, the shares of the heat are 67, 6, 18, 0, 0 and 9%. By branch, counted from the lowest at each wavevector, the first 6 carry 15, 16, 18, 5, 2 and 4%, and the other 21 together 40%.", "These are the 8 modes with the largest shares of the heat on this mesh of 1,053 wavevectors, each with its number of equivalent wavevectors, its frequency, speed and lifetime, and their joint share: branch 3 at q = (1/9, 0, 0), ×6, 20 cm⁻¹, 2.7 km/s, 6.3 ps, 6.6%; branch 1 at q = (1/9, 0, 0), ×6, 9 cm⁻¹, 1.2 km/s, 13 ps, 2.6%; branch 3 at q = (0, 1/9, 1/13), ×6, 24 cm⁻¹, 2.6 km/s, 3.1 ps, 2.3%; branch 3 at q = (1/9, 0, 1/13), ×6, 23 cm⁻¹, 2.4 km/s, 3.4 ps, 2.3%; branch 2 at q = (1/9, 0, 0), ×6, 9 cm⁻¹, 1.2 km/s, 9.6 ps, 2.1%; branch 3 at q = (0, 0, 1/13), ×2, 14 cm⁻¹, 2.5 km/s, 9.2 ps, 2.1%; branch 2 at q = (0, 1/9, 1/13), ×6, 11 cm⁻¹, 1.1 km/s, 10 ps, 1.4%; branch 2 at q = (1/9, 0, 1/13), ×6, 12 cm⁻¹, 1.4 km/s, 6.3 ps, 1.4%. The modes nearest Γ also stand for the longer waves that the mesh misses, so their shares, and those of the lowest frequencies, depend on the mesh. The four-phonon rates are sampled at random, so the lifetime and share of a mode that is scattered mostly that way can be far off.", "It would be 56% higher without four-phonon scattering, the same with one isotope of each element, and the same by relaxation times. Tunnelling between modes gives 54% of it, or 0.26 W/(m K), which is left out of the shares of the heat above. Our own correction for the longest sound waves, which phono3py's mesh samples poorly, gives 5% of the conductivity. In grains of 100 nm, whose walls scatter every phonon, it is 0.46 W/(m K), or 98% as much. That includes 0.26 W/(m K) of tunnelling, which was calculated again with the walls' scattering added to the modes' widths. Of the heat in those grains, tunnelling aside, half is carried below 42 cm⁻¹ and nine tenths below 271, and the lowest three branches carry 46%. With tunnelling, the conductivity within such a grain is 0.46 W/(m K) along a, 0.46 along b and 0.48 along c. Tunnelling isn't calculated again for the mean values without four-phonon scattering and with one isotope of each element, but is held at 0.26 W/(m K).", "By the fitted force constants, the lowest optical mode at Γ is 38 cm⁻¹, moving the atoms mostly along c, with 100% of its kinetic energy on Tl; and the lowest mode of the waves that double the cell, at L, is 28 cm⁻¹, with 99% of its kinetic energy on Tl. Under 40 cm⁻¹ the fit can be off by tens of cm⁻¹, and can hide a weak instability. A mode can be low because its atoms are heavy, so these shares needn't show which atom is held most loosely.", "At 300 K its phonons are strongly damped. Heat then also shifts their frequencies, which is left out, and can change the value by a third or more.", "A separate calculation of its harmonic spectrum, by frozen waves, found no imaginary mode at its own wavevectors.", "The remaining notes are on the crystal's structure and ground state.", "Without a U, the gap in r²SCAN of a compound with moments on an open d shell can be several times too narrow."]}, "run_times": {"this_property": ["Drawing of randomly displaced supercells: 2 s on 4 vCPUs (AMD EPYC).", "r²SCAN single point, 56 runs (spin-polarised): from 12 s (54 atoms, 4 k-points) to 50 s (90 atoms, 4 k-points) on 16 vCPUs, summing to 26 min.", "PBEsol+U single point (18 atoms, 36 k-points, spin-polarised): 18 s on 4 vCPUs (AMD EPYC).", "PBEsol+U relaxation, 2 runs (18 atoms, spin-polarised): 7 s (144 k-points, 2 steps) and 13 s (36 k-points, 6 steps) on 16 vCPUs.", "PBEsol+U single point with band energies, 3 runs (18 atoms, 144 k-points, spin-polarised): from 10 s (bands at 53 k-points) to 34 s (bands at 85 k-points) on 16 vCPUs, summing to 56 s.", "PBEsol+U DFPT permittivity and Born charges with their ground state (18 atoms, 36 k-points, further k-points of its own for the field's response, spin-polarised): 44 s on 16 vCPUs (Intel Xeon).", "phono3py and FourPhonon, phonon Boltzmann transport with three-phonon scattering and randomly sampled four-phonon processes, after a fit of force constants to given forces (9 atoms, 1,053 three-phonon q-points): 3.5 min on 16 vCPUs (AMD EPYC).", "Together these used 8.3 vCPU-hours."]}}